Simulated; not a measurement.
{"formula": "Sc6Si2C", "space_group": "Fm-3m", "property": "relaxed structure and formation energy", "method": {"name": "r²SCAN", "program": "dft", "known_error": "On alloys and other crystals with few anions or none in our tests, it missed measured formation enthalpies by 0.05 eV per atom and volumes by 1.5% on average. Its competing phases and elements may have used any of our builds. Put on one zero, their energies agreed within 0.13 meV per atom in nine of ten, but about one magnetic run in fifty ended in another state."}, "notes": ["A learned potential took the relaxation's first steps, and DFT finished it. No distortion of lower symmetry was looked for, except any that an order of spins or orbitals brings, so the crystal may be unstable against one.", "The hull is built from a list of measured and predicted phases of these elements, in the same method. Most of those were relaxed by a learned potential and then loosely by DFT, which in a few left the potential's cell as it was.", "In our tests the cohesive energies of 22 transition metals missed by 0.4 eV per atom on average, and a compound carries its elements' errors in proportion.", "The states at the Fermi level are averaged over about 0.1 eV.", "The formation energy is relative to hcp Sc (ferromagnetic in r²SCAN, unlike the real metal; the moments lower that metal by about 40 meV per Sc atom), diamond Si and graphite.", "Our list of phases has no other structure of this formula, so none was compared."], "caution": "Some of these results are doubtful; see the notes after them.", "structure": {"cell": {"a": 8.763}, "sites": [["Sc", "24e", 0.2485, 0, 0], ["Si", "8c", 0.25, 0.25, 0.25], ["C", "4a", 0, 0, 0]], "relaxed_in": "r²SCAN", "before_relaxation": {"source": "a calculated one from the Alexandria database", "space_group": "Fm-3m", "cell": {"a": 8.774}, "sites": [["Sc", "24e", 0.2484, 0, 0], ["Si", "8c", 0.25, 0.25, 0.25], ["C", "4a", 0, 0, 0]]}}, "values": {"formation_energy_eV_per_atom": -0.566, "energy_above_hull_meV_per_atom": 107, "cohesive_energy_eV_per_atom": 5.13, "band_gap_eV": 0.0, "states_at_fermi_level_per_eV_per_atom": 0.86, "unenhanced_sommerfeld_coefficient_mJ_per_K2_per_mol_of_atoms": 2.03, "density_g_per_cm3": 3.34, "volume_Å3_per_atom": 18.69, "magnetic_order": "ferromagnetic", "kind_of_order_is_decided_in_this_method": false, "net_moment_μB_per_formula_unit": 1.71, "dimensions_of_bonding": 3, "is_polar": false, "nearest_neighbours_Å": {"Sc–C": 2.18, "Sc–Si": 3.1}, "neighbours": {"Sc": "1 C at 2.18 Å, 8 Sc (4 at 3.08 and 4 at 3.12 Å) and 4 Si at 3.10 Å", "Si": "12 Sc at 3.10 Å [cuboctahedron]", "C": "6 Sc at 2.18 Å [CSc₆ octahedron]"}, "lowest_mixture_of_other_formulas": [{"formula": "Sc3SiC", "space_group": "Pm-3m", "share_of_atoms": 0.556, "formation_energy_eV_per_atom": -0.78, "structure_is_by_analogy": true}, {"formula": "Sc5Si3", "space_group": "P6_3/mcm", "share_of_atoms": 0.296, "formation_energy_eV_per_atom": -0.81, "structure_is_from": "the Materials Project"}, {"formula": "Sc", "share_of_atoms": 0.148}], "energy_above_that_mixture_meV_per_atom": 107}, "notes_on_the_results": {"notes": ["The magnetic order is undecided, since the lowest states are too close to rank with confidence. DFT often gives a metal weak moments that the real one lacks, so this one's may not be real."]}, "run_times": {"relaxation_and_ground_state": ["The learned potential PET-MAD, first guess at the structure, which DFT may not use (9 atoms): 9 s on 4 vCPUs (Intel Xeon).", "r²SCAN single point, 11 runs (9 atoms): from 6 s (7×7×7 k-mesh, light settings) to 1.9 min (7×7×7 k-mesh, spin-polarised, light settings) on 4 vCPUs (Intel Xeon), summing to 4.0 min.", "r²SCAN single point, 3 runs (18 atoms, spin-polarised, light settings): from 9 s to 20 s (both of those: 216 k-points) on 16 vCPUs, summing to 46 s.", "r²SCAN relaxation, 2 runs (9 atoms): 4 s (8×8×8 k-mesh, 4 steps) and 6 s (6×6×6 k-mesh, spin-polarised, 5 steps) on 16 vCPUs (AMD EPYC).", "r²SCAN relaxation (9 atoms, 6×6×6 k-mesh, 4 steps): 13 s on 4 vCPUs (Intel Xeon).", "r²SCAN single point with band energies (9 atoms, 8×8×8 k-mesh, bands at 68 k-points, spin-polarised): 7 s on 16 vCPUs (AMD EPYC).", "Together these used 34 vCPU-minutes."]}}